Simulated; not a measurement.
{"formula": "MgZr2O5", "space_group": "Cmcm", "property": "relaxed structure and formation energy", "method": {"name": "r²SCAN", "program": "dft", "known_error": "On oxides and halides in our tests, it missed measured formation enthalpies by 0.07 eV per atom and volumes by 1% on average. Its competing phases and elements may have used one too. Put on one zero, their energies agreed within 0.13 meV per atom in nine of ten, but about one magnetic run in fifty ended in another state."}, "notes": ["A learned potential took the relaxation's first steps, and DFT finished it. No distortion of lower symmetry was looked for, except any that an order of spins or orbitals brings, so the crystal may be unstable against one.", "The hull is built from a list of measured and predicted phases of these elements, in the same method. Most of those were relaxed by a learned potential and then loosely by DFT, which in a few left the potential's cell as it was.", "In our tests the cohesive energies of 22 transition metals missed by 0.4 eV per atom on average, and a compound carries its elements' errors in proportion.", "A label such as O1 counts that element's sites, in the structure's order.", "The formation energy is relative to hcp Mg, ω-Zr (lower in r²SCAN than its usual form) and O₂ molecules.", "Our list of phases has no other structure of this formula, so none was compared.", "The gap in r²SCAN is typically 20 to 30% too narrow, by our tests."], "structure": {"cell": {"a": 3.975, "b": 10.375, "c": 10.458}, "sites": [["Mg", "4c", 0, 0.185, 0.25], ["Zr", "8f", 0, 0.1369, 0.5691], ["O", "4c", 0, 0.769, 0.25], ["O", "8f", 0, 0.0486, 0.1138], ["O", "8f", 0, 0.3048, 0.069]], "relaxed_in": "r²SCAN", "before_relaxation": {"source": "a calculated one from the Open Quantum Materials Database", "space_group": "Cmcm", "cell": {"a": 3.984, "b": 10.369, "c": 10.399}, "sites": [["Mg", "4c", 0, 0.1866, 0.25], ["Zr", "8f", 0, 0.1371, 0.5696], ["O", "4c", 0, 0.765, 0.25], ["O", "8f", 0, 0.0492, 0.1158], ["O", "8f", 0, 0.3051, 0.0708]]}}, "values": {"formation_energy_eV_per_atom": -3.496, "energy_above_hull_meV_per_atom": 54, "cohesive_energy_eV_per_atom": 6.91, "band_gap_eV": 4.92, "gap_is_direct": false, "least_direct_gap_eV": 5.02, "density_g_per_cm3": 4.42, "volume_Å3_per_atom": 13.48, "magnetic_order": "none", "dimensions_of_bonding": 3, "is_polar": false, "nearest_neighbours_Å": {"Zr–O": 1.98, "Mg–O": 2.01}, "neighbours": {"Mg": "6 O (2 at 2.01, 2 at 2.17 and 2 at 2.26 Å)", "Zr": "6 O at 1.98 to 2.26 Å", "O1": "2 Zr at 2.13 Å and 2 Mg at 2.17 Å", "O2": "2 Zr at 1.98 and 2.12 Å and 1 Mg at 2.01 Å", "O3": "3 Zr (2 at 2.08 and 1 at 2.26 Å) and 1 Mg at 2.26 Å"}, "shortest_distances_of_other_pairs_Å": {"Zr–Zr": 3.19, "Mg–Zr": 3.31, "Mg–Mg": 3.98}, "lowest_mixture_of_other_formulas": [{"formula": "ZrO2", "space_group": "P2_1/c", "share_of_atoms": 0.75, "formation_energy_eV_per_atom": -3.742, "structure_is_from": "the Materials Project"}, {"formula": "MgO", "space_group": "Fm-3m", "share_of_atoms": 0.25, "formation_energy_eV_per_atom": -2.973, "structure_is_from": "the Materials Project"}], "energy_above_that_mixture_meV_per_atom": 54}, "notes_on_the_results": {"notes": ["Through its 6 O, Mg shares edges with 6 Zr, and corners with 2 Mg (Mg–O–Mg 133°) and 2 Zr. Through its 6 O, Zr shares edges with 3 Mg and 3 Zr, and corners with 1 Mg and 3 Zr (Zr–O–Zr 125 to 146°).", "The relaxed crystal is itself among the listed phases, one built by analogy with a form of MgTi₂O₅.", "No moments survive from a start with parallel spins.", "The band gap is indirect, from Γ to the zone-boundary point k = (0, 1, 0). The least direct gap lies at the zone-boundary point k = (0, 1, 0). Here k is in the reciprocal axes of the conventional cell."]}, "run_times": {"relaxation_and_ground_state": ["The learned potential PET-MAD, first guess at the structure, which DFT may not use (16 atoms): 10 s on 4 vCPUs (AMD EPYC).", "r²SCAN single point (16 atoms, 48 k-points, spin-polarised): 11 s on 16 vCPUs (Intel Xeon).", "r²SCAN single point (16 atoms, 180 k-points): 12 s on 4 vCPUs (Intel Xeon 6975P-C).", "r²SCAN relaxation (16 atoms, 48 k-points, 7 steps): 26 s on 4 vCPUs (Intel Xeon Platinum 8488C).", "r²SCAN single point with band energies, 3 runs (16 atoms, 48 k-points): from 9 s (bands at 23 k-points) to 18 s (bands at 7 k-points) on 4 vCPUs, summing to 44 s.", "Together these used 9.1 vCPU-minutes."]}}